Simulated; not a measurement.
{"series": "A monolayer of SnSe", "what_changes": "the strain along x (with y held)", "about": "These values are gathered from the members' own records, and the series may have further members that aren't given here. A pair of members is compared in the methods that have both. The methods disagree on it if two put it in opposite orders, each by more than any stated margin, and it's otherwise too close to tell if one is within that margin. Signs are counted likewise. A percentage is null where the mean size is within the margin. Agreement between methods doesn't show that they're right.", "quantities": [{"quantity": "the size of the polarisation along x, in pC/m", "methods_and_checks": ["Plane-wave PAW DFT in VASP, for free-standing layers with static nuclei, each in its method's own structure. Any values in HSE06 or the RPA are instead single points on the r²SCAN+rVV10 structures. Each layer's type of structure is assumed, and it may never have been made in that form. The layer has two puckered planes, in a rectangular cell of 4 atoms. Its polar shift is the metals' along x (armchair), against the chalcogens that they face across the layer. The barrier is the top of the path over the polar form, with that form's lattice held. A free lattice could instead turn its polar axis by way of the form with the shift along the diagonal, which lies far lower. Polarisations, energies and gaps weren't checked against measurements. r²SCAN+rVV10's polar displacements are 21% off those measured in bulk crystals."], "members": [{"member": "−2% strain", "r²SCAN+rVV10": 271.0, "r²SCAN": 322.0, "HSE06": 269.0, "PBEsol": 0.0, "LDA": 0.0}, {"member": "0% strain", "r²SCAN+rVV10": 306.0, "r²SCAN": 348.0, "HSE06": 303.0, "PBEsol": 0.0, "LDA": 0.0}, {"member": "+2% strain", "note": "In PBEsol and LDA its energies are single points with 20×20 k-points, which is finer than in most cases.", "r²SCAN+rVV10": 333.0, "r²SCAN": 368.0, "PBEsol": 152.0, "LDA": 150.0, "HSE06": 330.0}, {"member": "+4% strain", "note": "In PBEsol and LDA its energies are single points with 20×20 k-points, which is finer than in most cases.", "r²SCAN+rVV10": 355.0, "r²SCAN": 385.0, "PBEsol": 217.0, "LDA": 218.0, "HSE06": 351.0}], "agreement": {"margin": 2.0, "all methods": {"on_each_member's_sign": {"agree": 2, "disagree": 0, "too_close_to_tell": 2}, "on_each_pair's_order": {"agree": 5, "disagree": 0, "too_close_to_tell": 1}}, "r²SCAN against r²SCAN+rVV10": {"on_each_member's_sign": {"agree": 4, "disagree": 0}, "on_each_pair's_order": {"agree": 6, "disagree": 0}, "mean_difference": 39.5, "mean_absolute_difference_as_percent_of_the_mean_size": 12.5, "mean_absolute_difference_in_changes_between_members_as_percent_of_their_mean_size": 25.1}, "HSE06 against r²SCAN+rVV10": {"on_each_member's_sign": {"agree": 4, "disagree": 0}, "on_each_pair's_order": {"agree": 6, "disagree": 0}, "mean_difference": -3.0, "mean_absolute_difference_as_percent_of_the_mean_size": 0.9, "mean_absolute_difference_in_changes_between_members_as_percent_of_their_mean_size": 2.2}, "PBEsol against r²SCAN+rVV10": {"on_each_member's_sign": {"agree": 2, "disagree": 0, "too_close_to_tell": 2}, "on_each_pair's_order": {"agree": 5, "disagree": 0, "too_close_to_tell": 1}, "mean_difference": -224.0, "mean_absolute_difference_as_percent_of_the_mean_size": 70.8, "mean_absolute_difference_in_changes_between_members_as_percent_of_their_mean_size": 212.9}, "LDA against r²SCAN+rVV10": {"on_each_member's_sign": {"agree": 2, "disagree": 0, "too_close_to_tell": 2}, "on_each_pair's_order": {"agree": 5, "disagree": 0, "too_close_to_tell": 1}, "mean_difference": -224.0, "mean_absolute_difference_as_percent_of_the_mean_size": 70.9, "mean_absolute_difference_in_changes_between_members_as_percent_of_their_mean_size": 213.3}}}, {"quantity": "the barrier to uniform reversal with the lattice held, in meV per cell", "methods_and_checks": ["Plane-wave PAW DFT in VASP, for free-standing layers with static nuclei, each in its method's own structure. Any values in HSE06 or the RPA are instead single points on the r²SCAN+rVV10 structures. Each layer's type of structure is assumed, and it may never have been made in that form. The layer has two puckered planes, in a rectangular cell of 4 atoms. Its polar shift is the metals' along x (armchair), against the chalcogens that they face across the layer. The barrier is the top of the path over the polar form, with that form's lattice held. A free lattice could instead turn its polar axis by way of the form with the shift along the diagonal, which lies far lower. Polarisations, energies and gaps weren't checked against measurements. r²SCAN+rVV10's polar displacements are 21% off those measured in bulk crystals."], "members": [{"member": "−2% strain", "r²SCAN+rVV10": 37.33, "r²SCAN": 80.2, "HSE06": 33.41}, {"member": "0% strain", "r²SCAN+rVV10": 66.63, "r²SCAN": 114.68, "HSE06": 58.39, "RPA@PBEsol": 64.61}, {"member": "+2% strain", "note": "In PBEsol and LDA its energies are single points with 20×20 k-points, which is finer than in most cases.", "r²SCAN+rVV10": 97.75, "r²SCAN": 153.38, "PBEsol": 3.16, "LDA": 2.66, "HSE06": 87.42}, {"member": "+4% strain", "note": "In PBEsol and LDA its energies are single points with 20×20 k-points, which is finer than in most cases.", "r²SCAN+rVV10": 132.44, "r²SCAN": 196.51, "PBEsol": 15.37, "LDA": 14.28, "HSE06": 120.76}], "agreement": {"margin": 0.5, "all methods": {"on_each_member's_sign": {"agree": 4, "disagree": 0}, "on_each_pair's_order": {"agree": 6, "disagree": 0}}, "r²SCAN against r²SCAN+rVV10": {"on_each_member's_sign": {"agree": 4, "disagree": 0}, "on_each_pair's_order": {"agree": 6, "disagree": 0}, "mean_difference": 52.7, "mean_absolute_difference_as_percent_of_the_mean_size": 63.0, "mean_absolute_difference_in_changes_between_members_as_percent_of_their_mean_size": 22.5}, "HSE06 against r²SCAN+rVV10": {"on_each_member's_sign": {"agree": 4, "disagree": 0}, "on_each_pair's_order": {"agree": 6, "disagree": 0}, "mean_difference": -8.54, "mean_absolute_difference_as_percent_of_the_mean_size": 10.2, "mean_absolute_difference_in_changes_between_members_as_percent_of_their_mean_size": 8.0}, "PBEsol against r²SCAN+rVV10": {"on_each_member's_sign": {"agree": 2, "disagree": 0}, "on_each_pair's_order": {"agree": 1, "disagree": 0}, "mean_difference": -106.0, "mean_absolute_difference_as_percent_of_the_mean_size": 92.0, "mean_absolute_difference_in_changes_between_members_as_percent_of_their_mean_size": 64.8}, "LDA against r²SCAN+rVV10": {"on_each_member's_sign": {"agree": 2, "disagree": 0}, "on_each_pair's_order": {"agree": 1, "disagree": 0}, "mean_difference": -107.0, "mean_absolute_difference_as_percent_of_the_mean_size": 92.6, "mean_absolute_difference_in_changes_between_members_as_percent_of_their_mean_size": 66.5}}}, {"quantity": "the energy with no polar shift over the polar form's, on that form's lattice, in meV per cell", "methods_and_checks": ["Plane-wave PAW DFT in VASP, for free-standing layers with static nuclei, each in its method's own structure. Any values in HSE06 or the RPA are instead single points on the r²SCAN+rVV10 structures. Each layer's type of structure is assumed, and it may never have been made in that form. The layer has two puckered planes, in a rectangular cell of 4 atoms. Its polar shift is the metals' along x (armchair), against the chalcogens that they face across the layer. The barrier is the top of the path over the polar form, with that form's lattice held. A free lattice could instead turn its polar axis by way of the form with the shift along the diagonal, which lies far lower. Polarisations, energies and gaps weren't checked against measurements. r²SCAN+rVV10's polar displacements are 21% off those measured in bulk crystals."], "members": [{"member": "−2% strain", "r²SCAN+rVV10": 41.61, "r²SCAN": 98.06, "PBEsol": 0.0, "LDA": 0.0, "HSE06": 36.0}, {"member": "0% strain", "r²SCAN+rVV10": 77.41, "r²SCAN": 152.32, "PBEsol": 0.0, "LDA": 0.0, "HSE06": 68.54}, {"member": "+2% strain", "note": "In PBEsol and LDA its energies are single points with 20×20 k-points, which is finer than in most cases.", "r²SCAN+rVV10": 124.61, "r²SCAN": 217.47, "PBEsol": 3.2, "LDA": 2.65, "HSE06": 112.31}, {"member": "+4% strain", "note": "In PBEsol and LDA its energies are single points with 20×20 k-points, which is finer than in most cases.", "r²SCAN+rVV10": 182.53, "r²SCAN": 292.13, "PBEsol": 16.44, "LDA": 15.02, "HSE06": 166.62}], "agreement": {"margin": 0.5, "all methods": {"on_each_member's_sign": {"agree": 2, "disagree": 0, "too_close_to_tell": 2}, "on_each_pair's_order": {"agree": 5, "disagree": 0, "too_close_to_tell": 1}}, "r²SCAN against r²SCAN+rVV10": {"on_each_member's_sign": {"agree": 4, "disagree": 0}, "on_each_pair's_order": {"agree": 6, "disagree": 0}, "mean_difference": 83.5, "mean_absolute_difference_as_percent_of_the_mean_size": 78.3, "mean_absolute_difference_in_changes_between_members_as_percent_of_their_mean_size": 37.7}, "PBEsol against r²SCAN+rVV10": {"on_each_member's_sign": {"agree": 2, "disagree": 0, "too_close_to_tell": 2}, "on_each_pair's_order": {"agree": 5, "disagree": 0, "too_close_to_tell": 1}, "mean_difference": -102.0, "mean_absolute_difference_as_percent_of_the_mean_size": 95.4, "mean_absolute_difference_in_changes_between_members_as_percent_of_their_mean_size": 88.8}, "LDA against r²SCAN+rVV10": {"on_each_member's_sign": {"agree": 2, "disagree": 0, "too_close_to_tell": 2}, "on_each_pair's_order": {"agree": 5, "disagree": 0, "too_close_to_tell": 1}, "mean_difference": -102.0, "mean_absolute_difference_as_percent_of_the_mean_size": 95.9, "mean_absolute_difference_in_changes_between_members_as_percent_of_their_mean_size": 89.8}, "HSE06 against r²SCAN+rVV10": {"on_each_member's_sign": {"agree": 4, "disagree": 0}, "on_each_pair's_order": {"agree": 6, "disagree": 0}, "mean_difference": -10.7, "mean_absolute_difference_as_percent_of_the_mean_size": 10.0, "mean_absolute_difference_in_changes_between_members_as_percent_of_their_mean_size": 7.3}}}, {"quantity": "the polar shift along x, in Å", "methods_and_checks": ["Plane-wave PAW DFT in VASP, for free-standing layers with static nuclei, each in its method's own structure. Any values in HSE06 or the RPA are instead single points on the r²SCAN+rVV10 structures. Each layer's type of structure is assumed, and it may never have been made in that form. The layer has two puckered planes, in a rectangular cell of 4 atoms. Its polar shift is the metals' along x (armchair), against the chalcogens that they face across the layer. The barrier is the top of the path over the polar form, with that form's lattice held. A free lattice could instead turn its polar axis by way of the form with the shift along the diagonal, which lies far lower. Polarisations, energies and gaps weren't checked against measurements. r²SCAN+rVV10's polar displacements are 21% off those measured in bulk crystals."], "members": [{"member": "−2% strain", "r²SCAN+rVV10": 0.305, "r²SCAN": 0.387, "PBEsol": -0.001, "LDA": -0.001}, {"member": "0% strain", "r²SCAN+rVV10": 0.364, "r²SCAN": 0.443, "PBEsol": 0.007, "LDA": 0.003}, {"member": "+2% strain", "note": "In PBEsol and LDA its energies are single points with 20×20 k-points, which is finer than in most cases.", "r²SCAN+rVV10": 0.419, "r²SCAN": 0.496, "PBEsol": 0.159, "LDA": 0.149}, {"member": "+4% strain", "note": "In PBEsol and LDA its energies are single points with 20×20 k-points, which is finer than in most cases.", "r²SCAN+rVV10": 0.472, "r²SCAN": 0.548, "PBEsol": 0.242, "LDA": 0.232}], "agreement": {"margin": 0.01, "all methods": {"on_each_member's_sign": {"agree": 2, "disagree": 0, "too_close_to_tell": 2}, "on_each_pair's_order": {"agree": 5, "disagree": 0, "too_close_to_tell": 1}}, "r²SCAN against r²SCAN+rVV10": {"on_each_member's_sign": {"agree": 4, "disagree": 0}, "on_each_pair's_order": {"agree": 6, "disagree": 0}, "mean_difference": 0.0785, "mean_absolute_difference_as_percent_of_the_mean_size": 20.1, "mean_absolute_difference_in_changes_between_members_as_percent_of_their_mean_size": 3.6}, "PBEsol against r²SCAN+rVV10": {"on_each_member's_sign": {"agree": 2, "disagree": 0, "too_close_to_tell": 2}, "on_each_pair's_order": {"agree": 5, "disagree": 0, "too_close_to_tell": 1}, "mean_difference": -0.288, "mean_absolute_difference_as_percent_of_the_mean_size": 73.9, "mean_absolute_difference_in_changes_between_members_as_percent_of_their_mean_size": 76.8}, "LDA against r²SCAN+rVV10": {"on_each_member's_sign": {"agree": 2, "disagree": 0, "too_close_to_tell": 2}, "on_each_pair's_order": {"agree": 5, "disagree": 0, "too_close_to_tell": 1}, "mean_difference": -0.294, "mean_absolute_difference_as_percent_of_the_mean_size": 75.4, "mean_absolute_difference_in_changes_between_members_as_percent_of_their_mean_size": 71.8}}}, {"quantity": "the gap, in eV", "methods_and_checks": ["Plane-wave PAW DFT in VASP, for free-standing layers with static nuclei, each in its method's own structure. Any values in HSE06 or the RPA are instead single points on the r²SCAN+rVV10 structures. Each layer's type of structure is assumed, and it may never have been made in that form. The layer has two puckered planes, in a rectangular cell of 4 atoms. Its polar shift is the metals' along x (armchair), against the chalcogens that they face across the layer. The barrier is the top of the path over the polar form, with that form's lattice held. A free lattice could instead turn its polar axis by way of the form with the shift along the diagonal, which lies far lower. Polarisations, energies and gaps weren't checked against measurements. r²SCAN+rVV10's polar displacements are 21% off those measured in bulk crystals."], "members": [{"member": "−2% strain", "r²SCAN+rVV10": 1.328, "r²SCAN": 1.398, "PBEsol": 0.432, "PBEsol with spin–orbit coupling": 0.396, "LDA": 0.411, "HSE06": 1.554}, {"member": "0% strain", "r²SCAN+rVV10": 1.376, "r²SCAN": 1.476, "PBEsol": 0.643, "PBEsol with spin–orbit coupling": 0.599, "LDA": 0.598, "HSE06": 1.61}, {"member": "+2% strain", "note": "In PBEsol and LDA its energies are single points with 20×20 k-points, which is finer than in most cases.", "r²SCAN+rVV10": 1.441, "r²SCAN": 1.56, "PBEsol": 0.69, "PBEsol with spin–orbit coupling": 0.625, "LDA": 0.627, "HSE06": 1.683}, {"member": "+4% strain", "note": "In PBEsol and LDA its energies are single points with 20×20 k-points, which is finer than in most cases.", "r²SCAN+rVV10": 1.521, "r²SCAN": 1.657, "PBEsol": 0.772, "PBEsol with spin–orbit coupling": 0.707, "LDA": 0.7, "HSE06": 1.772}], "agreement": {"margin": 0.02, "all methods": {"on_each_member's_sign": {"agree": 4, "disagree": 0}, "on_each_pair's_order": {"agree": 6, "disagree": 0}}, "r²SCAN against r²SCAN+rVV10": {"on_each_member's_sign": {"agree": 4, "disagree": 0}, "on_each_pair's_order": {"agree": 6, "disagree": 0}, "mean_difference": 0.106, "mean_absolute_difference_as_percent_of_the_mean_size": 7.5, "mean_absolute_difference_in_changes_between_members_as_percent_of_their_mean_size": 33.7}, "PBEsol against r²SCAN+rVV10": {"on_each_member's_sign": {"agree": 4, "disagree": 0}, "on_each_pair's_order": {"agree": 6, "disagree": 0}, "mean_difference": -0.782, "mean_absolute_difference_as_percent_of_the_mean_size": 55.2, "mean_absolute_difference_in_changes_between_members_as_percent_of_their_mean_size": 76.2}, "PBEsol with spin–orbit coupling against r²SCAN+rVV10": {"on_each_member's_sign": {"agree": 4, "disagree": 0}, "on_each_pair's_order": {"agree": 6, "disagree": 0}, "mean_difference": -0.835, "mean_absolute_difference_as_percent_of_the_mean_size": 58.9, "mean_absolute_difference_in_changes_between_members_as_percent_of_their_mean_size": 72.5}, "LDA against r²SCAN+rVV10": {"on_each_member's_sign": {"agree": 4, "disagree": 0}, "on_each_pair's_order": {"agree": 6, "disagree": 0}, "mean_difference": -0.833, "mean_absolute_difference_as_percent_of_the_mean_size": 58.8, "mean_absolute_difference_in_changes_between_members_as_percent_of_their_mean_size": 65.8}, "HSE06 against r²SCAN+rVV10": {"on_each_member's_sign": {"agree": 4, "disagree": 0}, "on_each_pair's_order": {"agree": 6, "disagree": 0}, "mean_difference": 0.238, "mean_absolute_difference_as_percent_of_the_mean_size": 16.8, "mean_absolute_difference_in_changes_between_members_as_percent_of_their_mean_size": 12.9}}}]}